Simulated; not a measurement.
{"formula": "C5H6CdCl3N3O2", "space_group": "C2/c", "property": "band gap", "method": {"name": "HSE06, without phonons or spin–orbit coupling, but for the values that name the coupling", "program": "dft", "known_error": "In our tests on 150 semiconductors to which it gave 1 to 4 eV, HSE06 missed the measured gap by 0.3 eV on average, and was up to about 1 eV too narrow in ionic ones."}, "structure": {"cell": {"a": 27.893, "b": 10.344, "c": 7.175, "beta": 95.75}, "sites": [["Cd", "8f", 0.0335, 0.1704, 0.4803], ["C", "8f", 0.1301, 0.3823, 1.0004], ["C", "8f", 0.1526, 0.1647, 0.9429], ["C", "8f", 0.1714, 0.4268, 0.9196], ["C", "8f", 0.1918, 0.2072, 0.8597], ["C", "8f", 0.2017, 0.34, 0.8491], ["O", "8f", 0.2078, 0.0002, 0.274], ["O", "8f", 0.2433, 0.3476, 0.2944], ["N", "8f", 0.0981, 0.46, 0.065], ["N", "8f", 0.1237, 0.252, 1.0112], ["N", "8f", 0.2207, 0.1136, 0.774], ["H", "8f", 0.0678, 0.4258, 0.1164], ["H", "8f", 0.0952, 0.2156, 0.0748], ["H", "8f", 0.1019, 0.4424, 0.5477], ["H", "8f", 0.1431, 0.0639, 0.9561], ["H", "8f", 0.1778, 0.4702, 0.4129], ["H", "8f", 0.233, 0.3727, 0.7843], ["Cl", "4e", 0, 0.3545, 0.25], ["Cl", "4e", 0, 0.7097, 0.25], ["Cl", "8f", 0.0519, 0.051, 0.1417], ["Cl", "8f", 0.1188, 0.2429, 0.4806]], "relaxed_in": "r²SCAN+rVV10", "starting_structure": "a measured one from the Crystallography Open Database"}, "values": {"band_gap_eV": 3.37, "gap_type": "direct", "valence_top_at": "Γ", "conduction_bottom_at": "Γ", "least_direct_gap_eV": 3.37, "band_gap_with_spin_orbit_eV": 3.37}, "ground_state": {"method": "r²SCAN+rVV10", "program": "dft", "energy_above_hull_meV_per_atom": 300, "band_gap_eV": 2.55, "magnetic_order": "none"}, "notes_on_the_results": {"notes": ["Spin–orbit coupling doesn't change the gap in r²SCAN on this structure, and so is taken not to change HSE06's.", "The remaining notes are on the crystal's structure and ground state.", "Its volume ends 5% smaller than in the measured structure from which it began. The calculation leaves out thermal and zero-point expansion."]}, "run_times": {"this_property": ["HSE06 single point with band energies (80 atoms, 9 k-points, bands at 5 k-points): 44 s on 32 vCPUs (Intel Xeon).", "r²SCAN single point, 2 runs (80 atoms): 11 s (12 k-points) and 33 s (40 k-points) on 16 vCPUs (Intel Xeon).", "r²SCAN single point with band energies, 2 runs (80 atoms, 12 k-points): 19 s (bands at 5 k-points) and 36 s (bands at 33 k-points) on 16 vCPUs (Intel Xeon).", "r²SCAN+SOC single point with band energies (80 atoms, 12 k-points, with a search for the band edges over many further k-points): 65 s on 16 vCPUs (Intel Xeon).", "Together these used 67 vCPU-minutes.", "Of these, the runs added for a study of the band edges with spin–orbit coupling (methods run: r²SCAN, r²SCAN+SOC) used 44 vCPU-minutes.", "A calculation may also rest on runs that weren't added for it."]}}